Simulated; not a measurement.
{"formula": "Nb14VRu", "space_group": "P4/mmm", "property": "Mössbauer parameters", "of": {"nucleus": "99Ru"}, "method": {"name": "r²SCAN", "program": "dft", "known_error": "In our tests its isomer shifts missed 11 measured ones by 0.06 mm/s on average, of a range of 1.9."}, "notes": ["The parameters are for atoms at rest. Velocities are for the γ ray of 89.4 keV. The coupling is eQVzz, for the excited level's tabulated quadrupole moment Q of +231 mb (Stone, IAEA, INDC(NDS)-0833, 2021).", "The hyperfine field rests on the calculated magnetic order, leaves out its orbital and dipolar parts, which can be as large, and isn't given as a value. In our tests on two oxides, with parallel spins, it was 0.9 and 2.9 times the measured one.", "The isomer shift is against Ru metal, from the density at the nucleus by a straight line that is fitted to the measured shifts of 11 sites. Four of those are complex ions, which we calculated in salts of our own choice. We haven't compared this nucleus's calculated couplings with measured ones.", "The gradients are those of the magnetic state, whose order, uneven filling of the orbitals or slight distortion can give a site a gradient or an asymmetry that the structure's symmetry forbids.", "The remaining notes are on the crystal's structure and ground state.", "r²SCAN can give a metal moments that are too large, or that the real one lacks, and can choose the wrong order."], "values": {"sites": {"Ru": {"isomer_shift_mm_per_s": 0.05, "quadrupole_coupling_mm_per_s": 0.14, "Vzz_1e21_V_per_m2": 1.82, "asymmetry": 0, "Vzz_axis": "along c", "contact_hyperfine_field_T": null}}}, "structure": {"cell": {"a": 6.526, "c": 6.551}, "sites": [["Nb", "1a", 0, 0, 0], ["Nb", "1c", 0.5, 0.5, 0], ["Nb", "2e", 0, 0.5, 0.5], ["Nb", "2f", 0, 0.5, 0], ["Nb", "8r", 0.2517, 0.2517, 0.2549], ["V", "1b", 0, 0, 0.5], ["Ru", "1d", 0.5, 0.5, 0.5]], "relaxed_in": "r²SCAN", "starting_structure": "a calculated one from the Alexandria database"}, "ground_state": {"method": "r²SCAN", "program": "dft", "energy_above_hull_meV_per_atom": 17, "magnetic_order": "antiferromagnetic"}, "notes_on_the_results": {"notes": ["At Ru the calculation gives a contact hyperfine field of zero.", "By Löwdin's projections, Ru's d orbitals hold 7.25 electrons, and dxy + dx²−y² − (dxz + dyz)/2 − dz² is −0.01, with z along the axis of Vzz. These counts move charge from anions to cations, so they compare only between sites with like neighbours, and to about 0.03 electron. A positive imbalance makes Vzz more positive, but uneven p orbitals, which aren't counted, often outweigh it."]}, "run_times": {"this_property": ["r²SCAN single point with electric field gradients, 2 runs (32 atoms, spin-polarised): 73 s (5×5×5 k-mesh) and 88 s (200 k-points) on 16 vCPUs (Intel Xeon).", "r²SCAN single point (32 atoms, 7×7×7 k-mesh, spin-polarised): 2.6 min on 16 vCPUs (Intel Xeon).", "Together these used 85 vCPU-minutes."]}}